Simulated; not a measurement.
{"material": "amorphous SiO₂/largely crystalline HfO₂ with an oxide layer of 75% La and 25% Nb", "family": "dipole layers between amorphous silica and largely crystalline hafnia", "design": {"dopant": "Nb", "codopant": "La", "share": 75}, "added_cations_1e14_per_cm2": {"La": 5.44, "Nb": 1.81}, "method": "Learned potentials made this structure. NEP89 quenched the two films, and PET-MAD relaxed them, and then, with every mass set to 25 u, melted the middle of the stack at 5000 K, held it at 3200 K for 4.5 ps, cooled it to 1400 K in 9 ps and then to 100 K, and relaxed it. r²SCAN at 500 eV (PAW, Γ point, dipole correction) then relaxed it for up to 12 steps, towards 0.12 eV/Å. Atoms tagged 0 stayed where the potentials put them, and those tagged 2 moved as one body. The undoped stacks' and crystalline oxides' values were calculated beforehand in the DFT code, with the same PAW files. A threshold shift is the vacuum step of a blank, which is the same stack with a layer of HfO₂, less this stack's.", "check_against_measurements": "This method missed its check: for six elements, differences between mean shifts were 0.32 V off, where 0.25 was allowed and predicting no change gives 0.44. That supports a large change's direction, and not its size. The other quantities are unchecked. No measured shift was compared for Nb.", "limits": "There is no silicon channel, gate metal or fixed charge, and the layer was put at the interface by hand. The potentials have no explicit long-range electrostatics. PET-MAD's energies favour large dipoles more than r²SCAN's do, so it probably exaggerates differences between layers. The slab's free faces can set its gap. The melt's height is fixed by an assumed volume for each oxide, which the added thickness mostly repeats.", "note": "This is one small glass. Its step scatters from glass to glass by 0.6 to 1.2 V, depending on the layer, so only the mean of many is a prediction. A state's shares are as the DFT code divides it among the atoms, and another division would give other shares.", "zero_of_the_shifts": "The blank only adds HfO₂ to HfO₂, which should shift nothing, yet its vacuum step lies 0.26 ± 0.05 V from that of the stack with no layer, for an unknown cause. So the zero of these shifts is unsure by about that much, and those from the blank were mostly more negative than the measured ones.", "threshold_shift_of_all_cells_V": {"mean": -0.548, "standard_error": 0.065, "cells": 128, "mean_from_the_stack_with_no_layer": -0.283}, "r2SCAN": {"vacuum_step_hafnia_less_silica_eV": 0.114, "slab_gap_eV": 3.417, "highest_filled_state_shares": {"O": 0.94, "Si": 0.0, "Hf": 0.05, "Nb": 0.0, "La": 0.01}, "lowest_empty_state_shares": {"O": 0.58, "Si": 0.41, "Hf": 0.0, "Nb": 0.0, "La": 0.01}, "threshold_shift_V": -0.998, "largest_force_left_eV_per_angstrom": 0.251, "dopants": {"La": {"effective_coordination_number": 5.64, "oxygen_bond_angstrom": 2.442, "share_of_its_oxygens_on_Si": 0.32, "share_of_its_oxygens_on_Hf": 0.52}, "Nb": {"effective_coordination_number": 4.55, "oxygen_bond_angstrom": 1.911, "share_of_its_oxygens_on_Si": 0.0, "share_of_its_oxygens_on_Hf": 0.56}}, "Si_O_Si_bridges": 43, "oxygens_on_one_Si": 9, "O_O_bonds": 0}, "structure_from_the_learned_potentials": {"cell_angstrom": [10.5, 10.5, 30.0], "elements": "O Si O O O O Si O O O Si O O Si O O Si Si Si O O Si O O O Si Si O Si O O O Si O O Si Si O O Si O Si O Si O O O O Si Si O O Si O O Si O O Si O O O O O O O Si O O O Si O O O Hf O O O O O Hf O O Hf O O Hf O O O Hf O O O Hf O O O Hf O Hf O O O O O O O O O O O Hf O O Hf Hf Hf O O Hf O O Hf Hf Hf Hf Hf Hf Hf O O O Hf Hf Hf O O O O O O Hf O O Nb La O O O O Nb O La O O O La O La La O La O O O", "tags": "0100100010110011011101001011001101001001100010000001001000010111011011111122122211121122122121122121112221121222221121222221212221111111211112121111111111111111111111", "positions_angstrom": [[7.891, 5.193, 6.547], [9.191, 2.346, 10.887], [6.822, 0.282, 8.277], [1.609, 0.13, 8.228], [2.238, 0.691, 10.339], [0.536, 1.276, 6.106], [8.693, 3.921, 7.212], [8.406, 7.182, 8.249], [3.089, 9.304, 11.992], [0.491, 7.145, 8.141], [8.64, 5.067, 10.174], [7.93, 1.736, 10.04], [2.058, 3.404, 5.598], [9.74, 7.282, 9.187], [9.907, 6.052, 10.193], [6.858, 8.652, 10.123], [4.563, 2.6, 8.486], [2.046, 8.448, 12.987], [2.075, 6.287, 15.107], [7.263, 5.879, 10.339], [5.439, 8.671, 7.981], [9.899, 8.52, 11.721], [3.94, 5.146, 5.459], [1.858, 6.798, 5.868], [2.862, 8.384, 9.586], [4.308, 0.776, 6.157], [6.367, 7.189, 10.728], [0.902, 7.93, 11.952], [6.03, 9.64, 9.131], [7.02, 7.79, 6.074], [6.267, 7.342, 12.321], [3.468, 1.139, 13.694], [7.302, 1.797, 8.543], [9.759, 8.635, 10.071], [4.41, 7.724, 5.713], [0.564, 7.515, 6.545], [7.606, 7.293, 13.301], [9.622, 7.086, 5.917], [4.414, 2.258, 5.409], [2.761, 4.045, 10.509], [9.701, 9.857, 12.566], [1.221, 1.483, 9.03], [6.127, 2.892, 8.584], [3.434, 6.524, 6.195], [1.616, 4.765, 15.068], [3.928, 3.719, 7.532], [5.436, 10.142, 5.8], [4.317, 1.161, 7.749], [8.194, 6.815, 6.668], [3.628, 3.622, 5.943], [8.135, 2.38, 7.259], [1.454, 9.542, 14.008], [0.884, 2.815, 6.527], [3.536, 6.479, 7.805], [10.431, 1.862, 9.893], [1.424, 10.497, 6.606], [8.848, 4.271, 8.772], [2.868, 0.084, 5.869], [5.616, 8.594, 6.364], [9.37, 1.811, 12.366], [0.703, 9.109, 6.287], [7.776, 5.828, 13.922], [0.827, 7.173, 15.788], [4.753, 10.207, 10.021], [10.112, 3.799, 6.438], [2.751, 5.572, 10.082], [3.5, 6.892, 9.36], [1.507, 2.741, 8.043], [4.925, 6.853, 10.089], [8.848, 7.401, 12.227], [3.209, 9.78, 10.434], [2.577, 7.11, 13.743], [8.833, 4.021, 16.35], [8.577, 0.609, 15.287], [10.123, 0.635, 23.062], [8.376, 10.019, 22.775], [2.681, 3.633, 20.326], [6.624, 9.697, 24.587], [8.374, 7.295, 22.583], [8.371, 2.046, 22.576], [7.201, 4.678, 15.438], [6.301, 4.057, 17.27], [8.277, 6.288, 18.755], [4.872, 8.549, 24.164], [1.392, 10.437, 19.198], [10.342, 9.022, 17.506], [1.372, 8.551, 24.168], [1.372, 4.772, 22.778], [6.226, 6.42, 16.036], [4.872, 10.02, 22.772], [8.372, 3.296, 24.162], [7.974, 10.498, 18.381], [8.373, 4.77, 22.775], [0.244, 3.6, 19.628], [9.195, 3.24, 20.855], [3.124, 2.004, 24.531], [3.127, 7.255, 24.54], [2.312, 2.165, 18.106], [6.623, 5.884, 23.066], [3.177, 0.971, 20.821], [1.216, 7.406, 17.808], [5.561, 9.172, 17.616], [4.87, 4.772, 22.776], [6.619, 7.256, 24.535], [6.622, 2.004, 24.529], [1.688, 5.395, 18.184], [4.984, 1.009, 18.761], [4.869, 7.296, 22.58], [6.595, 5.861, 20.944], [4.87, 2.046, 22.575], [10.119, 2.003, 24.534], [1.372, 10.021, 22.775], [3.122, 0.635, 23.06], [1.369, 7.298, 22.585], [4.423, 9.1, 20.016], [3.334, 10.197, 18.562], [8.374, 8.548, 24.166], [4.918, 7.235, 20.501], [3.121, 9.697, 24.588], [1.369, 2.048, 22.578], [4.871, 3.296, 24.161], [10.124, 9.695, 24.591], [10.12, 7.253, 24.544], [1.379, 5.311, 20.207], [10.122, 5.886, 23.069], [1.547, 1.994, 19.989], [1.371, 3.299, 24.164], [6.624, 0.633, 23.06], [3.121, 5.887, 23.068], [4.9, 7.434, 16.968], [0.394, 7.122, 19.593], [5.237, 3.784, 19.692], [6.447, 0.83, 20.924], [6.814, 4.976, 19.007], [6.348, 9.91, 19.372], [4.867, 2.07, 20.503], [6.622, 4.445, 24.589], [9.896, 5.408, 21.056], [4.075, 2.793, 15.999], [9.928, 1.537, 17.88], [3.272, 10.369, 16.557], [10.122, 4.444, 24.591], [8.788, 7.286, 20.352], [3.12, 4.445, 24.591], [3.864, 3.026, 9.91], [9.935, 10.352, 18.824], [7.656, 1.945, 17.085], [10.099, 1.37, 20.741], [7.684, 8.58, 14.26], [6.863, 8.232, 20.278], [6.902, 2.808, 14.721], [3.07, 1.377, 15.463], [8.872, 3.898, 11.221], [7.491, 0.957, 13.521], [1.241, 1.794, 15.137], [2.941, 8.23, 18.081], [1.759, 3.406, 11.477], [0.496, 3.491, 16.725], [7.887, 3.294, 19.498], [3.8, 4.086, 17.838], [9.805, 9.144, 15.118], [9.375, 9.194, 20.211], [1.239, 1.207, 12.807], [3.154, 6.214, 20.889], [5.113, 6.323, 18.635], [3.326, 6.422, 16.156]]}, "structure_after_r2SCAN": {"cell_angstrom": [10.5, 10.5, 30.0], "elements": "O Si O O O O Si O O O Si O O Si O O Si Si Si O O Si O O O Si Si O Si O O O Si O O Si Si O O Si O Si O Si O O O O Si Si O O Si O O Si O O Si O O O O O O O Si O O O Si O O O Hf O O O O O Hf O O Hf O O Hf O O O Hf O O O Hf O O O Hf O Hf O O O O O O O O O O O Hf O O Hf Hf Hf O O Hf O O Hf Hf Hf Hf Hf Hf Hf O O O Hf Hf Hf O O O O O O Hf O O Nb La O O O O Nb O La O O O La O La La O La O O O", "tags": "0100100010110011011101001011001101001001100010000001001000010111011011111122122211121122122121122121112221121222221121222221212221111111211112121111111111111111111111", "positions_angstrom": [[7.891, 5.193, 6.547], [9.232, 2.35, 10.862], [6.822, 0.282, 8.277], [1.609, 0.13, 8.228], [2.24, 0.76, 10.296], [0.536, 1.276, 6.106], [8.693, 3.921, 7.212], [8.406, 7.182, 8.249], [3.028, 9.409, 11.926], [0.491, 7.145, 8.141], [8.609, 5.062, 10.175], [7.944, 1.73, 10.037], [2.058, 3.404, 5.598], [9.74, 7.282, 9.187], [9.868, 6.06, 10.204], [6.832, 8.659, 10.149], [4.563, 2.6, 8.486], [2.109, 8.437, 12.906], [2.692, 6.382, 14.92], [7.225, 5.871, 10.32], [5.439, 8.671, 7.981], [9.977, 8.588, 11.635], [3.94, 5.146, 5.459], [1.858, 6.798, 5.868], [2.858, 8.41, 9.552], [4.308, 0.776, 6.157], [6.362, 7.187, 10.773], [0.902, 7.866, 11.97], [6.03, 9.64, 9.131], [7.02, 7.79, 6.074], [6.299, 7.27, 12.385], [3.701, 1.103, 13.706], [7.302, 1.797, 8.543], [9.881, 8.682, 9.982], [4.41, 7.724, 5.713], [0.564, 7.515, 6.545], [7.732, 7.317, 13.237], [9.622, 7.086, 5.917], [4.414, 2.258, 5.409], [2.789, 4.051, 10.559], [9.878, 9.912, 12.49], [1.221, 1.483, 9.03], [6.127, 2.892, 8.584], [3.434, 6.524, 6.195], [2.65, 4.805, 14.998], [3.928, 3.719, 7.532], [5.436, 10.142, 5.8], [4.317, 1.161, 7.749], [8.194, 6.815, 6.668], [3.628, 3.622, 5.943], [8.135, 2.38, 7.259], [1.549, 9.396, 14.072], [0.884, 2.815, 6.527], [3.536, 6.479, 7.805], [10.398, 1.915, 9.783], [1.424, 10.497, 6.606], [8.848, 4.271, 8.772], [2.868, 0.084, 5.869], [5.616, 8.594, 6.364], [9.564, 1.828, 12.303], [0.703, 9.109, 6.287], [8.241, 5.881, 13.723], [1.334, 6.94, 15.741], [4.741, 10.232, 9.982], [10.112, 3.799, 6.438], [2.759, 5.568, 10.078], [3.493, 6.904, 9.371], [1.507, 2.741, 8.043], [4.903, 6.897, 10.138], [8.728, 7.638, 11.979], [3.182, 9.84, 10.37], [2.863, 7.112, 13.454], [9.617, 4.09, 15.939], [9.375, 0.433, 15.167], [11.227, 0.75, 22.797], [9.479, 10.134, 22.51], [3.861, 3.668, 20.004], [7.727, 9.812, 24.322], [9.478, 7.41, 22.318], [9.475, 2.161, 22.311], [7.837, 4.544, 15.165], [7.286, 4.045, 17.097], [9.317, 6.461, 18.425], [5.976, 8.665, 23.9], [2.452, 10.584, 18.952], [11.461, 9.171, 17.296], [2.476, 8.666, 23.903], [2.475, 4.888, 22.513], [6.556, 6.137, 15.743], [5.976, 10.135, 22.508], [9.476, 3.412, 23.897], [9.071, 10.408, 18.05], [9.477, 4.886, 22.511], [1.369, 3.76, 19.436], [10.291, 3.386, 20.63], [4.228, 2.119, 24.267], [4.231, 7.371, 24.275], [3.245, 2.324, 17.743], [7.726, 5.999, 22.802], [4.251, 1.041, 20.503], [2.302, 7.547, 17.511], [6.642, 9.166, 17.359], [5.974, 4.887, 22.512], [7.723, 7.371, 24.27], [7.725, 2.12, 24.265], [2.845, 5.529, 17.964], [6.075, 1.115, 18.486], [5.972, 7.412, 22.315], [7.722, 5.975, 20.664], [5.974, 2.161, 22.311], [11.223, 2.118, 24.27], [2.476, 10.136, 22.51], [4.226, 0.75, 22.796], [2.473, 7.414, 22.321], [5.571, 9.229, 19.834], [4.408, 10.276, 18.437], [9.478, 8.664, 23.901], [6.017, 7.337, 20.24], [4.225, 9.812, 24.323], [2.473, 2.163, 22.313], [5.975, 3.412, 23.897], [11.228, 9.811, 24.326], [11.224, 7.369, 24.279], [2.493, 5.488, 19.957], [11.226, 6.002, 22.805], [2.62, 2.119, 19.697], [2.474, 3.414, 23.899], [7.728, 0.749, 22.795], [4.225, 6.002, 22.804], [5.69, 7.564, 16.737], [1.5, 7.21, 19.297], [6.378, 3.89, 19.487], [7.552, 0.944, 20.637], [7.862, 5.098, 18.746], [7.436, 9.99, 19.124], [5.938, 2.185, 20.246], [7.725, 4.56, 24.325], [10.973, 5.57, 20.789], [4.931, 2.852, 15.652], [10.885, 1.698, 17.79], [4.203, 10.486, 16.433], [11.226, 4.559, 24.327], [9.854, 7.382, 20.082], [4.224, 4.56, 24.327], [3.87, 3.038, 9.907], [11.0, 10.484, 18.644], [8.652, 1.964, 16.877], [11.185, 1.488, 20.495], [7.838, 8.56, 14.263], [7.961, 8.34, 20.048], [7.626, 2.63, 14.641], [3.672, 1.536, 15.488], [8.829, 3.883, 11.211], [7.946, 0.61, 13.535], [1.797, 2.009, 15.242], [4.049, 8.309, 18.038], [1.827, 3.397, 11.556], [1.275, 3.846, 16.687], [9.045, 3.491, 19.237], [4.856, 4.12, 17.578], [10.089, 8.803, 15.35], [10.48, 9.287, 20.009], [1.404, 1.217, 13.096], [4.262, 6.307, 20.652], [6.146, 6.429, 18.386], [3.836, 7.059, 15.89]]}, "run_times": ["melt and quench of 2 cells with the learned potential PET-MAD, 64 runs (166 atoms): 2,450 to 6,468 s each on 4 vCPUs (AMD EPYC, Intel Xeon).", "r²SCAN relaxation, 128 runs (166 atoms): 124 to 1,191 s each on 16 vCPUs (AMD EPYC, Intel Xeon).", "HSE06 single point, 4 runs (166 atoms): 526 to 824 s each on 16 vCPUs (AMD EPYC, Intel Xeon)."]}